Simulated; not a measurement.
{"formula": "Zr3C2", "space_group": "P-3m1", "property": "plasma frequency and Fermi velocity", "method": {"name": "r²SCAN", "program": "The DFT code and BoltzTraP2 26.3.1", "known_error": "In our tests on 28 metals, its plasma frequencies missed the measured ones by 13% in the median and were mostly too high, most of all in the magnets Fe and FeSn, at 1.7 and 2.6 times the measured."}, "notes": ["BoltzTraP2 interpolated the bands from 303 irreducible k-points. The sums over the Fermi surface are at 300 K, without spin–orbit coupling. The plasma frequency is Drude's, unscreened. All electrons are taken to have one mean free path λ, which isn't calculated. Correlations that make electrons heavier are left out.", "These are the figures of the magnetic order that is given, and can change much with that order."], "caution": "The crystal's structure or ground state is in some doubt; see the notes after the results.", "structure": {"cell": {"a": 3.347, "c": 8.12}, "sites": [["Zr", "1a", 0, 0, 0], ["Zr", "2d", "1/3", "2/3", 0.3177], ["C", "2d", "1/3", "2/3", 0.8263]], "relaxed_in": "r²SCAN", "starting_structure": "a calculated one from the Alexandria database"}, "values": {"plasma_frequency_eV": 3.05, "rms_fermi_velocity_1e5_m_per_s": 3.96, "resistivity_times_mean_free_path_1e-16_ohm_m2": 22.7, "lowest_plasma_frequency_eV": 2.25, "highest_plasma_frequency_eV": 3.38, "resistivity_times_mean_free_path_along_best_axis_1e-16_ohm_m2": 18.8, "resistivity_times_mean_free_path_along_worst_axis_1e-16_ohm_m2": 39.0}, "ground_state": {"method": "r²SCAN", "program": "dft", "energy_above_hull_meV_per_atom": 39, "magnetic_order": "antiferromagnetic"}, "notes_on_the_results": {"notes": ["The plasma frequency is 3.38 eV in the ab plane and 2.25 along c, with a root mean square of 3.05. On their own k-mesh, these sums have 0.36 states per eV and atom at the Fermi level.", "The resistivity times λ is 18.8 × 10⁻¹⁶ Ω m² in the ab plane and 39.0 along c, with a harmonic mean of 22.7.", "The remaining notes are on the crystal's structure and ground state.", "The crystal lies 39 meV per atom above another structure of this formula, one from OQMD in space group Fddd.", "Only some starts reach its moments, and DFT often gives such a metal moments that the real one lacks, so this one's may not be real."]}, "run_times": {"this_property": ["r²SCAN single point with band energies (5 atoms, 1,125 k-points, bands at 119 k-points, spin-polarised): 39 s on 4 vCPUs (AMD EPYC).", "r²SCAN single point with band energies, 2 runs (5 atoms, 1,125 k-points, spin-polarised): 14 s (bands at 303 k-points) and 19 s (bands at 320 k-points) on 16 vCPUs (AMD EPYC).", "BoltzTraP2, band interpolation and Boltzmann transport, 2 runs (5 atoms, 6 bands): 4 s (119 irreducible k-points) and 6 s (303 irreducible k-points) on 4 vCPUs (AMD EPYC).", "Together these used 12 vCPU-minutes."]}}